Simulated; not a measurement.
{"fragment": "CH2NH2", "formula": "CH4N", "face": "Ru(0001)", "about": "Part of a network of reactions for the thermal atomic layer deposition of Ru on itself. The slab was cut from the crystal at rev-vdW-DF2's lattice (a = 2.711, c = 4.276 Å), and is 6.4 Å thick, with its lowest 50% of atoms held. In rev-vdW-DF2's tests of this slab with Cl, CO and an adatom, a finer k-mesh than the energies' moved an energy of adsorption by up to 0.01 eV (0.5%), a wider cell (where the site was the same) by 0.01 eV (0.6%), and more held layers by 0.07 eV (3.3%), where the percentages are of those energies' mean size.", "method": "Plane-wave PAW DFT. rev-vdW-DF2 made the structures and vibrations, from starts that learned potentials proposed, and r²SCAN+rVV10, optB88-vdW and RPBE are single points on those structures. optB88-vdW is close kin to rev-vdW-DF2, so their agreement shows little, and RPBE has no dispersion, so it binds large fragments too weakly. A star marks what is adsorbed. Each fragment is alone in its cell on a clean face, where a film that grows is crowded and rough. Energies are electronic, with no zero-point energy unless they say so. The slab is Ru64, with its lowest 32 atoms held, in a cell of 1.02 nm² by 22.5 Å, with a dipole correction. Its k-mesh is 2×2 shifted for structures and 3×3 shifted for energies, which are extrapolated from a Gaussian smearing of 0.2 eV. Each energy had a search for lower electronic states. rev-vdW-DF2's also tested for a magnet, and the other methods have spin only where it found one. Free molecules and solids were relaxed in rev-vdW-DF2 too, in cells and meshes of their own, and each method has one cutoff for them and the slab. Atoms count as bonded within 1.22 times the sum of their covalent radii plus 0.1 Å, and hollows of different stacking aren't told apart. Wavenumbers are with the slab held still, so by the reduced mass the stretch of a bond to one of its atoms is too low, by up to about half where that atom is much the lighter.", "search": "The learned potential PET-MAD relaxed 40 starts, which were made by docking it at random sites. It then tried 16 changes to the lowest. Another learned potential relaxed 96 more starts. DFT relaxed 2 of the proposed structures.", "known_errors": ["Against 9 binding energies of H, O and small molecules on Ru, Rh and Ir, derived from measurements, the mean absolute error was 0.33 eV (29% of the mean size) in rev-vdW-DF2, 0.49 (43%) in r²SCAN+rVV10, 0.33 (29%) in optB88-vdW and 0.29 (25%) in RPBE. In rev-vdW-DF2, all of them were too strong. RPBE's error is mostly that of NH₃ and two alkanes, which it binds too weakly or not at all. In rev-vdW-DF2, 7 differences between them of over 0.2 eV (0.61 on average) were 25% off, and 100% had the right sign. So rev-vdW-DF2 missed our pass mark (0.2 eV and 25%, with differences under 50% off and 85% right in sign). Trends between faces are barely tested. No measured case had a halogen, a precursor or a large ligand, or was on Mo or a compound.", "A random 75 early fragments were searched again, about three times as hard and from another seed. In rev-vdW-DF2 that found a state over 0.1 eV lower (3% of a mean formation energy) in 6 of them, by at most 0.8 eV. The larger ones among them had had about 50 to 65 starts on PET-MAD, where later ones have 112."], "formation_energy_eV": {"reaction": "CH4(g) + NH3(g) → CH2NH2* + 1.5 H2(g)", "rev-vdW-DF2": 0.06, "r²SCAN+rVV10": 0.05, "optB88-vdW": 0.15, "RPBE": 1.11, "range": "1.06 eV, 309% of their mean size (0.10 eV without RPBE)", "signs": "agree"}, "in_rev-vdW-DF2": {"bonded": "C to 2 Ru; N to 1 Ru", "bonds_to_the_slab_Å": {"C1–Ru(s)": [2.17, 2.4], "N4–Ru(s)": [2.16]}, "own_bonds_Å": {"C1–H2": 1.14, "C1–H3": 1.1, "C1–N4": 1.48, "N4–H5": 1.02, "N4–H6": 1.03}, "bader_charge_e": -0.15, "bader_charges_e": {"C1": 0.03, "H2": -0.01, "H3": 0.06, "N4": -0.99, "H5": 0.38, "H6": 0.38}, "work_function_eV": {"clean": 5.3, "with_it": 4.39}, "d_band_centre_of_the_bonded_atoms_when_clean_eV": -1.46, "largest_move_of_a_slab_atom_Å": 0.09, "wavenumbers_cm-1": "146 182 237 383 439 493 611 913 958 1011 1143 1215 1373 1549 2502 2942 3314 3408", "poses_and_their_eV_above_it_on_the_structures_mesh": [["C to 2 Ru; N to 1 Ru", 0.0], ["C to 1 Ru; N to 1 Ru", 0.07]], "structure_Å": "C1 0.00 0.00 1.87; H2 -1.07 0.37 2.01; H3 0.55 0.57 2.64; N4 -0.02 -1.46 2.11; H5 0.85 -1.80 2.51; H6 -0.82 -1.79 2.67; Ru(s) -1.48 0.42 0.02; Ru(s) 1.16 0.38 0.07; Ru(s) -0.14 -1.99 0.01"}, "run_times": ["a search for a fragment's poses with the learned potential PET-MAD (70 atoms): 102 s on 16 vCPUs (AMD EPYC).", "relaxations with a learned potential, and not DFT (70 atoms): 8 s on one shared H100.", "rev-vdW-DF2 relaxation of a slab, 3 runs (64 to 70 atoms): 29 to 79 s each on 16 vCPUs (AMD EPYC).", "rev-vdW-DF2 single point on a slab, with a search for lower electronic states, 4 runs (64 to 70 atoms): 16 to 310 s each on 16 vCPUs (AMD EPYC).", "r²SCAN+rVV10 single point on a slab, with a search for lower electronic states, 2 runs (64 to 70 atoms): 111 to 130 s each on 16 vCPUs (AMD EPYC).", "optB88-vdW single point on a slab, with a search for lower electronic states, 2 runs (64 to 70 atoms): 32 to 36 s each on 16 vCPUs (AMD EPYC).", "RPBE single point on a slab, with a search for lower electronic states, 2 runs (64 to 70 atoms): 24 to 34 s each on 16 vCPUs (AMD EPYC).", "rev-vdW-DF2 force constants of an adsorbate by finite differences in the DFT code (70 atoms): 462 s on 16 vCPUs (AMD EPYC)."]}